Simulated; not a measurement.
{"formula": "C2H3CuN4", "space_group": "P2_1/c", "property": "orbital make-up of the electronic states", "method": {"name": "r²SCAN+rVV10, with Löwdin's projections of the states", "program": "our DFT code", "known_error": "In our tests on 61 crystals, our DFT code and VASP agreed within 0.05 eV on a centre and 1 point on a share nine times in ten, but another choice of orbitals often changes a share by 10 to 60% of itself, and typically moves a centre by 0.1 eV, or by 0.3 for an early metal's d and 0.7 for a metal's p."}, "notes": ["Our DFT code projects the states on free atoms' orbitals, made orthogonal by Löwdin's method, and our own script averages over energy, so counts and shares are approximate.", "A shell's centre is the mean energy of the middle 80% of its filled states, over all its element's atoms, and its marks are the means around their 10% and 90% points. Its count includes its share of the bonds, so a formally empty shell has one too.", "Energies are from the valence-band top, and states are counted down to −12 eV. A shell may have gaps between its marks, so its centre is a mean and needn't be a level. Weight in a distant band can pull a mark far out, and the centre too.", "The shares of the highest filled and the lowest empty state are means over any states that are degenerate with them. Those within 0.3 eV can differ, since a flatter band nearby can outweigh that state.", "The rest of the states lies in shells that aren't named, such as most elements' outer s, or in no orbital, as between the atoms. Most metals' empty p shells aren't projected on, so their neighbours' counts and shares take in part of that weight.", "The remaining notes are on the crystal's structure and ground state.", "The gap in r²SCAN+rVV10 is typically 20 to 30% too narrow, by our tests."], "caution": "Some of these results are doubtful; see the notes after them.", "values": {"filled_shells": {"Cu 3d": {"electrons_per_atom": 9.7, "centre_eV": -0.97, "lower_mark_eV": -3.2, "upper_mark_eV": -0.3}, "C 2p": {"electrons_per_atom": 2.0, "centre_eV": -6.69, "lower_mark_eV": -10.4, "upper_mark_eV": -2.0}, "N 2p": {"electrons_per_atom": 3.6, "centre_eV": -6.05, "lower_mark_eV": -10.4, "upper_mark_eV": -2.1}, "H 1s": {"electrons_per_atom": 0.5, "centre_eV": -8.41, "lower_mark_eV": -10.7, "upper_mark_eV": -6.2}}, "shares_within_0.3_eV_of_the_valence_band_top_percent": {"Cu 3d": 76, "N 2p": 15, "C 2p": 2, "the rest": 7}, "shares_within_0.3_eV_of_the_conduction_band_bottom_percent": {"C 2p": 33, "N 2p": 31, "H 1s": 4, "Cu 3d": 1, "the rest": 32}, "shares_of_the_highest_filled_state_percent": {"Cu 3d": 75, "N 2p": 16, "C 2p": 2, "the rest": 7}, "shares_of_the_lowest_empty_state_percent": {"C 2p": 31, "N 2p": 30, "H 1s": 3, "Cu 3d": 1, "the rest": 35}}, "structure": {"cell": {"a": 3.427, "b": 10.279, "c": 10.35, "beta": 97.38}, "sites": [["Cu", "4e", 0.1331, 0.1153, 0.3918], ["C", "4e", 0.0484, 0.1209, 0.7762], ["C", "4e", 0.2535, 0.2462, 0.1451], ["N", "4e", 0.0335, 0.0582, 0.6642], ["N", "4e", 0.1651, 0.1457, 0.5772], ["N", "4e", 0.1814, 0.2445, 0.7701], ["N", "4e", 0.3865, 0.134, 0.0929], ["H", "4e", 0.0371, 0.5771, 0.6368], ["H", "4e", 0.472, 0.6529, 0.4853], ["H", "4e", 0.4399, 0.5819, 0.3387]], "relaxed_in": "r²SCAN+rVV10", "starting_structure": "a measured one from the Crystallography Open Database"}, "ground_state": {"method": "r²SCAN+rVV10", "program": "our DFT code", "energy_above_hull_meV_per_atom": 147, "magnetic_order": "none"}, "notes_on_the_results": {"notes": ["What a shell has below the lowest energy that is counted, as in the 2s bands of N, O and F, is left out, so its count can be short. That limit may run through a band here, so the marks and centres of C 2p, N 2p and H 1s may depend on it.", "The remaining notes are on the crystal's structure and ground state.", "Its volume ends 7% smaller than in the measured structure from which it began. The calculation leaves out thermal and zero-point expansion."]}, "run_times": {"this_property": ["Our DFT code, r²SCAN+rVV10 single point with density of states (40 atoms, 72 k-points, 576-point k-mesh for the density of states): 92 s on 16 vCPUs (AMD EPYC)."]}}